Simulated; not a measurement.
{"formula": "Ni2SiO4", "space_group": "Fd-3m", "property": "refractive index and optical absorption", "method": {"name": "r²SCAN+U by independent particles, moved to HSE06's gap, without excitons, local fields, phonons or spin–orbit coupling", "program": "dft", "known_error": "We have no test on magnets, and in our tests on 54 other crystals with direct gaps over 1.2 eV, it missed the refractive index measured below the gap by 3% on average."}, "notes": ["In a magnet one shift for all transitions is crude, and those within an ion's own shell, which colour many such crystals, are missing. Its magnetic order, with its orbitals, has less symmetry than the given structure, and so adds to any difference between polarisations. Domains, or warmth, would average that part out.", "The onsets share the error of HSE06's gap. In our tests on 44 magnetic insulators of 3d metals, HSE06 missed the measured gap, mostly an edge of absorption, by 0.7 eV on average, and was usually too wide.", "The remaining notes are on the crystal's structure and ground state.", "The measured crystal that matches it was made under high pressure, and may be only metastable at normal pressure.", "In our tests on oxides of divalent Mn or Ni, the gap in r²SCAN with a U was mostly too narrow, by up to 1.8 eV.", "r²SCAN+U can choose the wrong magnetic order, or give one to a crystal that really has none."], "caution": "Some of these results are doubtful; see the notes after them.", "structure": {"origin_choice": 2, "cell": {"a": 8.057}, "sites": [["Ni", "16c", 0, 0, 0], ["Si", "8b", 0.375, 0.375, 0.375], ["O", "32e", 0.2563, 0.2563, 0.2563]], "relaxed_in": "r²SCAN+U (U = 2.4 eV on Ni)", "starting_structure": "a measured one from the Crystallography Open Database"}, "values": {"refractive_index_at_long_wavelengths": 1.89, "electronic_permittivity": 3.59, "refractive_index_at_589_nm": 1.92, "abbe_number": 44, "onset_of_direct_absorption_at_1_per_μm_eV": 5.32, "onset_above_band_gap_eV": 0.39, "onset_of_direct_absorption_at_10_per_μm_eV": 5.56, "direct_absorption_at_589_nm_per_μm": 0, "efficiency_of_an_ideal_solar_cell_0.5_μm_thick_by_direct_absorption_percent": 0.0}, "measured": ["Measured on Ni2SiO4 (orthorhombic, Pnma): refractive index 2.019 (at 589 nm, greatest principal value).", "Measured on Ni2SiO4 (orthorhombic, Pnma): refractive index 1.987 (at 589 nm, middle principal value)."], "ground_state": {"method": "r²SCAN+U", "program": "dft", "energy_above_hull_meV_per_atom": 0, "magnetic_order": "antiferromagnetic"}, "notes_on_the_results": {"notes": ["Every transition is moved up by 1.25 eV, which makes the least direct gap 4.97 eV, as in HSE06. The band gap in HSE06 is 4.93 eV, and without phonons nothing is absorbed between the two.", "The transition across r²SCAN+U's least direct gap is forbidden or nearly so: its Kane energy 2|p|²/m is under 0.01 eV. The first transition at that point whose mean Kane energy is 1 eV or more lies 1.46 eV higher.", "Direct absorption that is under 1 per μm, but can still matter in a thick piece, begins at the least direct gap of 4.97 eV.", "The polarisations' onsets lie close together: their spread, from where one reaches 1 per μm to where all do, is 0.05 eV.", "Up to 12 eV, the mean ε₂, smoothed, has peaks of 2.4 at 5.8 eV, 2.7 at 9.4 eV and 3.5 at 11.1 eV.", "The order of its spins splits polarisations that the given structure makes alike, so the spread of the onsets is unsure, and the birefringence may owe something to that order."]}, "run_times": {"this_property": ["HSE06 single point (28 atoms, 32 k-points, spin-polarised): 1.7 min on 16 vCPUs (AMD EPYC).", "r²SCAN+U single point with independent-particle optics, 2 runs (28 atoms, 216 k-points, spin-polarised): 67 s (1 k-point for the optics, 82 empty bands) and 7.5 min (106 empty bands) on 16 vCPUs (AMD EPYC).", "Together these used 2.7 vCPU-hours."]}}